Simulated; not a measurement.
{"formula": "CuBr", "space_group": "F-43m", "property": "relaxed structure and ground state", "method": {"name": "r²SCAN", "program": "ABINIT 10.8.3", "in_general": "The crystal is relaxed with density functional theory in ABINIT, a plane-wave PAW code, using r²SCAN, a meta-GGA functional, with spin. DFT starts from a learned potential's guess (PET-MAD or PET-OMat) where that lies near the starting structure, and from the starting structure too where the guess goes far. A few collinear magnetic orders are tried wherever a moment survives, and the relaxation keeps the starting symmetry unless such an order lowers it. All this is at 0 K, for perfectly ordered crystals, without zero-point energy, spin–orbit coupling, a Hubbard U or long-range dispersion forces. ABINIT's PAW files are the JTH set, which was made with PBE.", "caveats": ["r²SCAN binds monovalent Cu in halides too weakly against divalent Cu and the metal, by 0.3 to 0.5 eV for each Cu atom in our tests against measurement. So it makes the real CuCl, CuBr and CuI unstable, and halides with less Cu too stable."]}, "notes": ["r²SCAN binds monovalent Cu in halides too weakly against divalent Cu and the metal, by 0.3 to 0.5 eV for each Cu atom in our tests against measurement. So it makes the real CuCl, CuBr and CuI unstable, and halides with less Cu too stable."], "structure": {"cell": {"a": 5.658}, "sites": [["Cu", "4a", 0, 0, 0], ["Br", "4c", 0.25, 0.25, 0.25]], "relaxed_in": "r²SCAN", "starting_structure": "a measured one from the Crystallography Open Database", "before_relaxation": {"space_group": "F-43m", "cell": {"a": 5.695}, "sites": [["Cu", "4a", 0, 0, 0], ["Br", "4c", 0.25, 0.25, 0.25]]}}, "values": {"volume_Å3_per_atom": 22.64, "density_g_per_cm3": 5.26, "formation_energy_eV_per_atom": -0.325, "band_gap_eV": 0.87, "least_direct_gap_eV": 0.87, "magnetic_order": "none"}, "measured": ["Measured at an unlisted temperature: a = 5.695 Å (Hull and Keen, Physical Review B, 1994; COD 9013929). The relaxed volume is 1.9% smaller."], "notes_on_the_results": {"notes": ["Relaxed CuBr: space group F-43m, 2 atoms in the primitive cell, 22.64 Å³ per atom, 5.26 g/cm³", "Neighbours: Cu has 4 Br at 2.45 Å [CuBr₄ tetrahedron]. Br has 4 Cu at 2.45 Å.", "Formation energy: −0.325 eV per atom, from fcc Cu (space group Fm-3m) and solid Br₂ (space group Cmce).", "Magnetism: no moments. No lower state came from starting with parallel or opposed spins.", "Band gap (r²SCAN): 0.87 eV, direct, at Γ."]}, "run_times": {"this_calculation": ["ABINIT, r²SCAN single point, 5 runs: from 16 s (2 atoms, 6×6×6 k-mesh, light settings) to 85 s (4 atoms, 108 k-points, spin-polarised, light settings) on 16 vCPUs, summing to 3.5 min.", "The learned potential PET-OMat, finite-difference Hessian to precondition DFT's relaxation (2 atoms): 9 s on 4 vCPUs (AMD EPYC).", "ABINIT, r²SCAN relaxation (2 atoms, 6×6×6 k-mesh, 3 steps): 2.0 min on 16 vCPUs (Intel Xeon).", "ABINIT, r²SCAN single point with band energies (2 atoms, 432 k-points, bands at 98 k-points): 57 s on 16 vCPUs (AMD EPYC).", "Together these used 1.7 vCPU-hours."]}}